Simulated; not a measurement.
{"formula": "Ta4WMn", "space_group": "P4/mmm", "property": "electric field gradients and quadrupole couplings", "method": {"name": "r²SCAN", "program": "dft", "known_error": "In our tests on 74 crystals, 83 quadrupole couplings of various elements lay typically 10% from the measured ones, and within 25% four times in five, though small ones can be far off."}, "notes": ["The gradients are for atoms at rest. Vzz is the tensor's principal value of largest size. A coupling is the size of eQVzz/h, for the isotope's tabulated quadrupole moment Q (Stone, IAEA, INDC(NDS)-0833, 2021). A site's number counts its element's sites in the structure's order.", "Spin–orbit coupling is left out, which can move the gradients at and beside Ta and W. In our tests it moved some heavy elements' by next to nothing, and Bi's in Bi₂Se₃ by over half.", "We haven't compared a gradient at W with measurement, so the known error doesn't cover it."], "caution": "Some of these results are doubtful; see the notes after them.", "structure": {"cell": {"a": 3.166, "c": 9.799}, "sites": [["Ta", "2g", 0, 0, 0.3485], ["Ta", "2h", 0.5, 0.5, 0.1645], ["W", "1a", 0, 0, 0], ["Mn", "1d", 0.5, 0.5, 0.5]], "relaxed_in": "r²SCAN", "starting_structure": "a calculated one from the Alexandria database"}, "values": {"sites": {"Ta1": {"Vzz_1e21_V_per_m2": 1.77, "asymmetry": 0.0, "isotope": "181Ta", "quadrupole_coupling_size_MHz": 136, "highest_NQR_line_MHz": 29.0}, "Ta2": {"Vzz_1e21_V_per_m2": 3.83, "asymmetry": 0.0, "isotope": "181Ta", "quadrupole_coupling_size_MHz": 293, "highest_NQR_line_MHz": 62.9}, "W": {"Vzz_1e21_V_per_m2": 8.38, "asymmetry": 0.0}, "Mn": {"Vzz_1e21_V_per_m2": -2.37, "asymmetry": 0.0, "Vzz_axis": "along c", "isotope": "55Mn", "quadrupole_coupling_size_MHz": 18.9, "highest_NQR_line_MHz": 5.67}}}, "ground_state": {"method": "r²SCAN", "program": "dft", "energy_above_hull_meV_per_atom": 29, "magnetic_order": "none"}, "notes_on_the_results": {"notes": ["By Löwdin's projections, Mn's d orbitals hold 5.96 electrons, and dxy + dx²−y² − (dxz + dyz)/2 − dz² is −0.06, with z along the axis of Vzz. These counts move charge from anions to cations, so they compare only between sites with like neighbours, and to about 0.03 electron. A positive imbalance makes Vzz more positive, but uneven p orbitals, which aren't counted, often outweigh it.", "At Ta1, Ta2 and W, a coarser mesh of k-points may change the gradient by up to a quarter, or by 0.04 × 10²¹ V/m² where it is small."]}, "run_times": {"this_property": ["r²SCAN single point with electric field gradients (6 atoms, 3,888 k-points): 13 s on 16 vCPUs (AMD EPYC).", "r²SCAN single point with electric field gradients (6 atoms, 1,960 k-points): 20 s on 4 vCPUs (AMD EPYC).", "r²SCAN single point (6 atoms, 864 k-points): 15 s on 4 vCPUs (AMD EPYC).", "Together these used 5.8 vCPU-minutes."]}}